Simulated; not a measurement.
{"formula": "YbC2", "space_group": "I4/mmm", "property": "surface energy and work function", "of": {"face": "(1 1 0)", "termination": "YbC2, with YbC2 at 2.60 Å beneath it as cut"}, "method": {"name": "r²SCAN on a slab", "program": "dft", "known_error": "In our r²SCAN tests on four faces of Fe and Ni, work functions were 0.25 to 1.0 eV too low, and Fe's mean surface energy matched measurement; other magnets' are untested."}, "notes": ["The slab was started in the crystal's magnetic order, and no other was tried at the face.", "The surface stress is rough: in our test on one face of a metal, it went from 0.8 to 1.9 N/m with the mesh and the thickness.", "The cut breaks 24.9 Yb–C (2.68 Å) bonds per nm², for the two new faces together.", "The slab is bare and stoichiometric. A learned potential (PET-OMat) chose its cut and starting positions, from which r²SCAN relaxed it. A reconstruction may have been missed, and no other thickness was tried.", "The values leave out spin–orbit coupling.", "The remaining notes are on the crystal's structure and ground state.", "r²SCAN binds trivalent Yb too weakly, by about 0.6 eV for each Yb atom beyond its usual error, and divalent YbCl₂ by 0.4, in our tests against measurement. It also puts Yb's filled 4f levels too high, which narrows the gap of a compound of divalent Yb or closes it."], "caution": "Some of these results are doubtful; see the notes after them.", "structure": {"cell": {"a": 3.682, "c": 6.177}, "sites": [["Yb", "2a", 0, 0, 0], ["C", "4e", 0, 0, 0.397]], "relaxed_in": "r²SCAN", "starting_structure": "a calculated one from the Materials Project", "slab": {"atoms": 12, "thickness_A": 10.4, "surface_cell": {"a": 4.04, "b": 4.04, "gamma": 99.7}}}, "values": {"surface_energy_J_per_m2": 0.68, "work_function_eV": 3.07, "tensile_surface_stress_averaged_over_directions_N_per_m": 0.8, "outer_atoms_move_out_from_slab_middle_A": {"C": 0.07, "Yb": -0.11}}, "ground_state": {"method": "r²SCAN", "program": "dft", "energy_above_hull_meV_per_atom": 3, "magnetic_order": "ferromagnetic", "kind_of_order_is_decided_in_this_method": false}, "notes_on_the_results": {"notes": ["Those differ slightly, which adds to the error of any difference between the runs, and can by itself fail a check.", "The remaining notes are on the crystal's structure and ground state.", "The magnetic order is undecided, since the lowest states are too close to rank with confidence. DFT often gives a metal weak moments that the real one lacks, so this one's may not be real.", "Spin–orbit coupling takes the ground state's density of states at the Fermi level from 1.06 to 1.80 per eV per atom. So large a change may come from a sharp peak, and is then unreliable.", "Spin–orbit coupling takes the ground state's largest spin moment from 0.28 to 0.17 μB."]}, "run_times": {"this_property": ["The learned potential PET-OMat, first guess at the structure, which DFT may not use (3 atoms): 6 s on 4 vCPUs (AMD EPYC).", "The learned potential PET-OMat, screening and relaxations of candidate slabs, 3 runs (at most 96 atoms): from 28 s (1 face) to 2.6 min (13 faces) on 16 vCPUs (AMD EPYC), summing to 4.0 min.", "r²SCAN relaxation in a fixed cell, 2 runs (12 atoms, spin-polarised, cell with vacuum): 2.0 min (81 k-points, 4 steps) and 2.1 min (100 k-points, 5 steps) on 16 vCPUs (AMD EPYC).", "r²SCAN single point, 2 runs (12 atoms, spin-polarised, cell with vacuum): 1.7 min (196 k-points) and 4.0 min (225 k-points) on 16 vCPUs (AMD EPYC).", "r²SCAN single point (3 atoms, 4,900 k-points, spin-polarised): 2.0 min on 4 vCPUs (AMD EPYC).", "r²SCAN single point (3 atoms, 4,725 k-points, spin-polarised): 68 s on 4 vCPUs (AMD EPYC).", "r²SCAN single point, 2 runs (spin-polarised): 65 s (6 atoms, 2,646 k-points) and 2.7 min (24 atoms, 126 k-points, cell with vacuum) on 16 vCPUs.", "r²SCAN relaxation in a fixed cell (24 atoms, 54 k-points, spin-polarised, cell with vacuum, 6 steps): 2.2 min on 16 vCPUs (AMD EPYC).", "Together these used 5.5 vCPU-hours.", "These runs were for 3 cuts of its faces together."]}}